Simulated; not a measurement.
{"formula": "LaCo2In5", "space_group": "Immm", "property": "magnetocrystalline anisotropy and orbital moments", "method": {"name": "r²SCAN with spin–orbit coupling, in the projected form, by second variation, summed by tetrahedra", "program": "dft", "known_error": "On 20 ferromagnetic metals in our tests, given their measured structures and orders, it had the measured easy direction for 16 and the anisotropy constant within a factor of two for 10, but another order can reverse its sign. r²SCAN has no unique form for spins that can tilt. On 60 random magnets with small cells, in the DFT code but with smearing, older PAW data and coarser k-meshes, the spin–orbit part in its multicollinear form, which we trust less, differed from the projected form's by a median of 21%, and had the other sign for 6. In the projected form, second variation came within 10% of self-consistent runs for 56 of the 58 of those that had both."}, "notes": ["The anisotropy is for 0 K, and includes the dipolar energy. We haven't tested the orbital moments against measurements.", "An element's sites are numbered as they come in the structure.", "The remaining notes are on the crystal's structure and ground state.", "r²SCAN puts the magnetic metals Cr, Fe and Co too low in energy beside many of their compounds, so one that has been made can seem unstable, most of all where that element is among its competing phases.", "r²SCAN can give a metal moments that are too large, or that the real one lacks, and can choose the wrong order."], "structure": {"cell": {"a": 4.305, "b": 7.731, "c": 10.472}, "sites": [["La", "2a", 0, 0, 0], ["Co", "4j", 0.5, 0, 0.2563], ["In", "2d", 0.5, 0, 0.5], ["In", "8l", 0, 0.1947, 0.3423]], "relaxed_in": "r²SCAN", "starting_structure": "a guess, made by putting other elements into a structure that a learned potential had relaxed, and scaling its cell"}, "values": {"anisotropy_constant_MJ_per_m3": 0.41, "anisotropy_energy_meV_per_magnetic_atom": 0.22, "easy_axis": "c", "hard_axis": "[1 −4 0]", "direction_is_clear_of_the_k_point_error": true, "orbital_moments_μB": {"spins along c": {"Co": 0.106, "In1": 0.004}, "spins along [1 0.08 0]": {"Co": 0.102, "In1": -0.001}}}, "ground_state": {"method": "r²SCAN", "program": "dft", "energy_above_hull_meV_per_atom": 125, "magnetic_order": "antiferromagnetic"}, "notes_on_the_results": {"notes": ["In the calculated order, spins are opposed in all of the Co–Co pairs at 4.31 Å and in half at 4.43 Å. The real crystal's pattern can be another.", "Spin–orbit coupling is added to the collinear state by second variation. In r²SCAN the spin moments within atomic spheres are Co ±1.37 μB.", "The easiest direction is c. Spins along [1 0.08 0] cost 0.224 meV per magnetic atom more, and along [1 −4 0], the hardest, 0.323. The barrier between the first two is K = 0.41 MJ/m³, to within about 0.02 from the k-points and how they are summed. The order has less symmetry than the crystal, and this is for the domain whose spins are reversed by the shortest step along [1 −1 1] and kept by that along [111].", "In meV per magnetic atom, the energy along [1 0.08 0] less that along c is made of +0.198 from spin–orbit coupling in second variation with smearing, +0.023 from removing the smearing and +0.003 from the dipolar fields between the atoms (without a sample's shape). Half the change in each element's spin–orbit energy is La −0.002, Co +0.072, In +0.123. That splits what two elements cause together equally between them, and would add up to the first part if second order were exact.", "Orbital moments are means over a site's atoms, projected on orthogonalised (Löwdin) atomic orbitals, in second variation, and positive where parallel to the atom's spin.", "The dipolar part is summed over the spin density of the run without spin–orbit coupling. It leaves out each atom's field on itself, taking an atom to be all the points that lie nearest to it.", "In its projected form, r²SCAN sees the spin density only along the direction that is being tested, so a tilt of the spins away from that direction has no exchange field.", "The finest k-mesh has 1,176 points. The directions' energies are summed on it by tetrahedra, which have no smearing but converge more slowly with the k-mesh. The density, the spin and orbital moments and the elements' shares have a Gaussian smearing of 0.1 eV. The PAW data and the cutoff, of 561 eV, are the defaults of the DFT code."]}, "run_times": {"this_property": ["r²SCAN single point (16 atoms, 147 k-points, spin-polarised): 95 s on 8 vCPUs (Intel Xeon).", "NumPy and SciPy, dipolar sum over the spin density: 11 s on 8 vCPUs (Intel Xeon).", "r²SCAN single point with force-theorem magnetic anisotropy, continued from the converged state (16 atoms, 147 k-points, 1,176-point k-mesh for the non-self-consistent bands, spin-polarised): 25 min on 8 vCPUs (Intel Xeon).", "Together these used 3.6 vCPU-hours."]}}